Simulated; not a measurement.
{"formula": "MnGaSn", "space_group": "I4/mmm", "property": "plasma frequency and Fermi velocity", "method": {"name": "r²SCAN", "program": "The DFT code and BoltzTraP2 26.3.1", "known_error": "In our tests on 28 metals, its plasma frequencies missed the measured ones by 13% in the median and were mostly too high, most of all in the magnets Fe and FeSn, at 1.7 and 2.6 times the measured."}, "notes": ["BoltzTraP2 interpolated the bands from 234 irreducible k-points. The sums over the Fermi surface are at 300 K, without spin–orbit coupling. The plasma frequency is Drude's, unscreened. All electrons are taken to have one mean free path λ, which isn't calculated. Correlations that make electrons heavier are left out.", "These are the figures of the magnetic order that is given, and can change much with that order.", "The remaining notes are on the crystal's structure and ground state.", "r²SCAN puts grey tin, the reference for Sn, about 0.1 eV per atom too far below white tin, the metal (against the real difference in Mehl et al., arXiv:2010.07168). So a metal's formation energy can be about 0.1 eV too high for each Sn atom, as our fit to measured intermetallics also finds, with a wide scatter. That changes its energy above the hull only where elemental Sn is a competing phase.", "r²SCAN can give a metal moments that are too large, or that the real one lacks, and can choose the wrong order.", "r²SCAN's large moments on Mn made several metals' volumes over 5% too large in our tests."], "caution": "The crystal's structure or ground state is in some doubt; see the notes after the results.", "values": {"plasma_frequency_eV": 4.73, "rms_fermi_velocity_1e5_m_per_s": 6.02, "resistivity_times_mean_free_path_1e-16_ohm_m2": 14.2, "lowest_plasma_frequency_eV": 4.62, "highest_plasma_frequency_eV": 4.79, "resistivity_times_mean_free_path_along_best_axis_1e-16_ohm_m2": 13.6, "resistivity_times_mean_free_path_along_worst_axis_1e-16_ohm_m2": 14.5}, "structure": {"cell": {"a": 4.257, "c": 12.514}, "sites": [["Mn", "4c", 0, 0.5, 0], ["Ga", "4e", 0, 0, 0.1315], ["Sn", "4e", 0, 0, 0.3495]], "relaxed_in": "r²SCAN", "starting_structure": "a calculated one from the Alexandria database"}, "ground_state": {"method": "r²SCAN", "program": "dft", "energy_above_hull_meV_per_atom": 77, "magnetic_order": "antiferromagnetic", "kind_of_order_is_decided_in_this_method": false}, "notes_on_the_results": {"notes": ["The plasma frequency is 4.79 eV in the ab plane and 4.62 along c, with a root mean square of 4.73. On their own k-mesh, these sums have 0.45 states per eV and atom at the Fermi level.", "The resistivity times λ is 14.5 × 10⁻¹⁶ Ω m² in the ab plane and 13.6 along c, with a harmonic mean of 14.2.", "The remaining notes are on the crystal's structure and ground state.", "The magnetic order is undecided, since the lowest states are too close to rank with confidence."]}, "run_times": {"this_property": ["r²SCAN single point with band energies, 5 runs (12 atoms, 392 k-points, spin-polarised): from 12 s (bands at 45 k-points) to 38 s (bands at 320 k-points) on 16 vCPUs (AMD EPYC), summing to 2.2 min.", "BoltzTraP2, band interpolation and Boltzmann transport, 3 runs (12 atoms, 12 bands): from 9 s (45 irreducible k-points) to 10 s (105 irreducible k-points) on 4 vCPUs (AMD EPYC), summing to 28 s.", "Together these used 38 vCPU-minutes."]}}